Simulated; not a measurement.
{"formula": "LaCoAl4", "space_group": "Pmma", "property": "relaxed structure and formation energy", "method": {"name": "r²SCAN", "program": "dft", "known_error": "On alloys and other crystals with few anions or none in our tests, it missed measured formation enthalpies by 0.05 eV per atom and volumes by 1.5% on average."}, "notes": ["A learned potential took the relaxation's first steps, and DFT finished it. No distortion of lower symmetry was looked for, except any that an order of spins or orbitals brings, so the crystal may be unstable against one.", "The hull is built from a list of measured and predicted phases of these elements, in the same method. Most of those were relaxed by a learned potential and then loosely by DFT, which in a few left the potential's cell as it was.", "In our tests the cohesive energies of 22 transition metals missed by 0.4 eV per atom on average, and a compound carries its elements' errors in proportion.", "The states at the Fermi level are averaged over about 0.1 eV.", "A label such as Al1 counts that element's sites, in the structure's order.", "The formation energy is relative to double hcp La, ferromagnetic fcc Co (lower in r²SCAN than its usual form) and fcc Al.", "Our list of phases has no other structure of this formula, so none was compared.", "r²SCAN puts the magnetic metals Cr, Fe and Co too low in energy beside many of their compounds, so one that has been made can seem unstable, most of all where that element is among its competing phases. In our tests, the formation energies of CoSb, Co₂P, Zr₂Co, HfCo₂, FeGe, FeSi and Cr₃Si lay about 0.1 to 0.2 eV per atom above measured ones, but those of Pt's alloys with Cr or Fe (CrPt₃, FePt, FePt₃ and Fe₃Pt) lay about as far below."], "structure": {"cell": {"a": 7.667, "b": 4.038, "c": 7.01}, "sites": [["La", "2e", 0.25, 0, 0.3898], ["Co", "2e", 0.25, 0, 0.8208], ["Al", "2a", 0, 0, 0], ["Al", "2f", 0.25, 0.5, 0.0451], ["Al", "4j", 0.0719, 0.5, 0.7144]], "relaxed_in": "r²SCAN", "before_relaxation": {"source": "a measured one from the Crystallography Open Database", "space_group": "Pmma", "cell": {"a": 7.701, "b": 4.082, "c": 7.023}, "sites": [["La", "2e", 0.25, 0, 0.388], ["Co", "2e", 0.25, 0, 0.813], ["Al", "2a", 0, 0, 0], ["Al", "2f", 0.25, 0.5, 0.022], ["Al", "4j", 0.061, 0.5, 0.708]]}}, "values": {"formation_energy_eV_per_atom": -0.503, "energy_above_hull_meV_per_atom": 0, "cohesive_energy_eV_per_atom": 4.34, "band_gap_eV": 0.0, "states_at_fermi_level_per_eV_per_atom": 0.2, "unenhanced_sommerfeld_coefficient_mJ_per_K2_per_mol_of_atoms": 0.47, "density_g_per_cm3": 4.68, "volume_Å3_per_atom": 18.09, "magnetic_order": "none", "dimensions_of_bonding": 3, "is_polar": false, "nearest_neighbours_Å": {"Co–Al": 2.29, "La–Co": 3.02}, "neighbours": {"La": "1 Co at 3.02 Å, 12 Al at 3.15 to 3.34 Å and 4 La (2 at 4.04 and 2 at 4.13 Å) [3 more Co at 3.99 to 4.11 Å]", "Co": "8 Al (2 at 2.29, 4 at 2.55 and 2 at 2.56 Å) and 1 La at 3.02 Å", "Al1": "2 Co at 2.29 Å (180° apart), 8 Al (4 at 2.80 and 4 at 2.90 Å) and 2 La at 3.34 Å", "Al2": "2 Co at 2.56 Å, 8 Al (2 at 2.69, 4 at 2.80 and 2 at 2.99 Å) and 2 La at 3.15 Å [distorted cuboctahedron]", "Al3": "2 Co at 2.55 Å, 6 Al at 2.69 to 3.20 Å and 4 La (2 at 3.27 and 2 at 3.33 Å)"}, "lowest_mixture_of_other_formulas": [{"formula": "LaAl3", "space_group": "P6_3/mmc", "share_of_atoms": 0.667, "formation_energy_eV_per_atom": -0.481, "structure_is_from": "the Materials Project"}, {"formula": "CoAl", "space_group": "Pm-3m", "share_of_atoms": 0.333, "formation_energy_eV_per_atom": -0.537, "structure_is_from": "the Materials Project"}], "energy_above_that_mixture_meV_per_atom": -3}, "measured": ["Measured at an unlisted temperature: a = 7.701 Å, b = 4.082 Å and c = 7.023 Å (Dopovidi Akademii Nauk Ukrains'koi RSR, Seriya A: Fiziko-Tekhnichni ta Matematichni Nauki, page 265, 1977; COD 1529171). The relaxed volume is 1.7% smaller. In the measured cell, the relaxed fractional coordinates put every atom within 0.17 Å of its measured place.", "Measured: density 4.61 g/cm³ (orthorhombic).", "Measured: volume 18.40 Å³/atom (diffraction)."], "notes_on_the_results": {"notes": ["The relaxed crystal is itself among the listed phases, one from the Materials Project, and the Materials Project or the COD lists a sample in its space group.", "No lower state came from starting with parallel or opposed spins.", "Its electrons could fill whole bands, but these overlap the next by at least 0.76 eV."]}, "run_times": {"relaxation_and_ground_state": ["r²SCAN single point, 8 runs (12 atoms): from 6 s (160 k-points, light settings) to 48 s (160 k-points, spin-polarised, light settings) on 4 vCPUs (AMD EPYC), summing to 2.8 min.", "r²SCAN single point, 4 runs (24 atoms, spin-polarised, light settings): from 12 s to 15 s (both of those: 80 k-points) on 16 vCPUs (AMD EPYC), summing to 54 s.", "r²SCAN relaxation (12 atoms, 168 k-points, 5 steps): 18 s on 16 vCPUs (AMD EPYC).", "r²SCAN single point with band energies, 2 runs (12 atoms, 224 k-points): 8 s (bands at 210 k-points) and 14 s (bands at 586 k-points) on 16 vCPUs (AMD EPYC).", "r²SCAN single point with band energies, 2 runs (12 atoms, 224 k-points): 10 s (bands at 14 k-points) and 10 s (bands at 17 k-points) on 4 vCPUs (AMD EPYC).", "Together these used 38 vCPU-minutes."]}}